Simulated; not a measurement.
{"formula": "Sr4ZnGa", "space_group": "P4/mmm", "property": "relaxed structure and formation energy", "method": {"name": "r²SCAN+rVV10", "program": "dft", "known_error": "On layered crystals in our tests, it missed measured formation enthalpies by 0.08 eV per atom and volumes by 1.9% on average. Its competing phases and elements may have used any of our builds. Put on one zero, their energies agreed within 0.13 meV per atom in nine of ten, but about one magnetic run in fifty ended in another state."}, "notes": ["A learned potential took the relaxation's first steps, and DFT finished it. No distortion of lower symmetry was looked for, except any that an order of spins or orbitals brings, so the crystal may be unstable against one.", "The hull is built from a list of measured and predicted phases of these elements, in the same method. Most of those were relaxed by a learned potential and then loosely by DFT, which in a few left the potential's cell as it was.", "The states at the Fermi level are averaged over about 0.1 eV.", "A label such as Sr1 counts that element's sites, in the structure's order.", "Our list of phases has no other structure of this formula, so none was compared."], "caution": "Some of these results are doubtful; see the notes after them.", "values": {"formation_energy_eV_per_atom": -0.216, "energy_above_hull_meV_per_atom": 18, "cohesive_energy_eV_per_atom": 2.3, "band_gap_eV": 0.0, "states_at_fermi_level_per_eV_per_atom": 0.61, "unenhanced_sommerfeld_coefficient_mJ_per_K2_per_mol_of_atoms": 1.43, "density_g_per_cm3": 3.66, "volume_Å3_per_atom": 36.69, "magnetic_order": "ferromagnetic", "kind_of_order_is_decided_in_this_method": true, "net_moment_μB_per_formula_unit": 0.56, "dimensions_of_bonding": 2, "is_polar": false, "nearest_neighbours_Å": {"Sr–Ga": 3.33, "Sr–Zn": 3.34}, "neighbours": {"Sr1": "4 Ga at 3.33 Å and 5 Sr (1 at 3.71 and 4 at 3.92 Å)", "Sr2": "4 Zn at 3.34 Å and 5 Sr (1 at 3.74 and 4 at 3.92 Å)", "Zn": "8 Sr at 3.34 Å [cube]", "Ga": "8 Sr at 3.33 Å [cube]"}, "shortest_distances_of_other_pairs_Å": {"Zn–Zn": 3.92, "Ga–Ga": 3.92}, "lowest_mixture_of_other_formulas": [{"formula": "Sr8Ga7", "space_group": "P2_13", "share_of_atoms": 0.357, "formation_energy_eV_per_atom": -0.483, "structure_is_from": "the Materials Project"}, {"formula": "SrZn", "space_group": "Pnma", "share_of_atoms": 0.333, "formation_energy_eV_per_atom": -0.184, "structure_is_from": "the Materials Project"}, {"formula": "Sr", "share_of_atoms": 0.309}], "energy_above_that_mixture_meV_per_atom": 18}, "structure": {"cell": {"a": 3.915, "c": 14.361}, "sites": [["Sr", "2g", 0, 0, 0.3709], ["Sr", "2h", 0.5, 0.5, 0.1301], ["Zn", "1a", 0, 0, 0], ["Ga", "1d", 0.5, 0.5, 0.5]], "relaxed_in": "r²SCAN+rVV10", "before_relaxation": {"source": "a calculated one from the Alexandria database", "space_group": "P4/mmm", "cell": {"a": 3.965, "c": 14.282}, "sites": [["Sr", "2g", 0, 0, 0.3705], ["Sr", "2h", 0.5, 0.5, 0.1328], ["Zn", "1a", 0, 0, 0], ["Ga", "1d", 0.5, 0.5, 0.5]]}}, "notes_on_the_results": {"notes": ["The strongest bonds, judged by their lengths, form layers, and the shortest contact between those is Sr–Sr at 4.43 Å.", "The formation energy is relative to fcc Sr (ferromagnetic in r²SCAN+rVV10, unlike the real metal; the moments lower that metal by about 8 meV per Sr atom), hcp Zn and α-Ga.", "The relaxed crystal is itself among the listed phases, one from Alexandria.", "DFT often gives a metal weak moments that the real one lacks, so this one's may not be real.", "The Sr–Sr contact of 4.43 Å isn't counted as a bond, but is at most 5% longer than the bonds in Sr metal, so the crystal's bonding may well be three-dimensional after all."]}, "run_times": {"relaxation_and_ground_state": ["The learned potential PET-MAD, first guess at the structure, which DFT may not use (6 atoms): 11 s on 4 vCPUs (AMD EPYC).", "r²SCAN+rVV10 single point, 7 runs (6 atoms): from 5 s (200 k-points, light settings) to 20 s (243 k-points, spin-polarised, light settings) on 4 vCPUs (AMD EPYC), summing to 84 s.", "r²SCAN+rVV10 single point, 3 runs (12 atoms, spin-polarised, light settings): from 12 s (98 k-points) to 13 s (100 k-points) on 16 vCPUs (AMD EPYC), summing to 37 s.", "r²SCAN+rVV10 relaxation, 4 runs (6 atoms): from 10 s (392 k-points, 4 steps) to 41 s (392 k-points, spin-polarised, 4 steps) on 16 vCPUs (AMD EPYC), summing to 83 s.", "r²SCAN+rVV10 single point with band energies (6 atoms, 392 k-points, bands at 123 k-points, spin-polarised): 27 s on 16 vCPUs (AMD EPYC).", "Together these used 46 vCPU-minutes."]}}